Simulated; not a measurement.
{"formula": "MgTi2O5", "space_group": "Cmcm", "property": "large polarons", "method": {"name": "r²SCAN, by Fröhlich's model and Feynman's solution of it, from the band masses, the Born charges and the vibrations at Γ", "program": "dft", "known_error": "In our tests on six simple semiconductors and halides, the electrons' coupling lay within 20% of the value that follows from measurements in five (listed by Devreese, arXiv:cond-mat/0004497) and was half of it in CuCl (whose measured phonon we took from memory), and holes, edges of d or f bands and compounds of Pb, Bi or Po weren't tested."}, "notes": ["Masses are in electron masses, at the polar phonons' energy from each band edge, and α is the Fröhlich coupling. The model leaves out short-range forces, which can trap a carrier whatever its α.", "Here k is in the reciprocal vectors of the cell that is given.", "The remaining notes are on the crystal's structure and ground state.", "In a wide-gap oxide of Ti, V, Nb, Ta, Mo or W, the gap in r²SCAN is typically 0 to 15% below the measured edge of absorption, by our tests."], "structure": {"cell": {"a": 3.728, "b": 9.724, "c": 10.015}, "sites": [["Mg", "4c", 0, 0.196, 0.25], ["Ti", "8f", 0, 0.1328, 0.5672], ["O", "4c", 0, 0.7833, 0.25], ["O", "8f", 0, 0.0465, 0.113], ["O", "8f", 0, 0.3137, 0.0623]], "relaxed_in": "r²SCAN", "starting_structure": "a calculated one from the Materials Project"}, "values": {"electron_frohlich_coupling": 3.55, "electron_polaron_binding_meV": 328, "electron_polaron_mass_m_e": 6.9, "hole_frohlich_coupling": 2.8, "hole_polaron_binding_meV": 262, "hole_polaron_mass_m_e": null, "mean_longitudinal_polar_phonon_meV": 88}, "ground_state": {"method": "r²SCAN", "program": "dft", "energy_above_hull_meV_per_atom": 0, "magnetic_order": "none"}, "notes_on_the_results": {"notes": ["ε∞ is 4.70 and ε₀ is 23.4, and 1/ε∞ − 1/ε₀, as a mean over directions, is 0.170. The longitudinal polar modes that screen most lie between 68 and 110 meV.", "Electrons, at the zone-boundary point k = (0, 1, 0): the conductivity mass is 2.3, and α uses ⟨√m⟩² = 2.8. Summed over the polar modes, α is 3.55, and with a mean phonon of 88 meV the length √(ħ/2mω) is 4.0 Å. The polaron is bound by 328 meV, and its mass is 6.9. With the band's anisotropy, the coupling adds to the polaron's mass, to first order, as α = 4.79 would in a round band. By direction and band, the masses run from about 0.96 to 23 or more, so one mass stands for them only roughly. So heavy a carrier, with so short a length, may really be a small polaron, which this model doesn't describe. Many carriers would lie further from the edge than the band was followed, so the conductivity mass and the polaron's mass are rough. The band is no ellipsoid, and by a rough estimate its warping could change the polaron's mass by a tenth to a fifth.", "Holes, at Γ: the conductivity mass is 1.4, and α uses ⟨√m⟩² = 1.8. Summed over the polar modes, α is 2.80, and with a mean phonon of 90 meV the length √(ħ/2mω) is 4.8 Å. The polaron is bound by 262 meV, and its mass is 3.5. With the band's anisotropy, the coupling adds to the polaron's mass, to first order, as α = 4.31 would in a round band. By direction and band, the masses run from about 0.45 to 5.2 or more, so one mass stands for them only roughly. So heavy a carrier, with so short a length, may really be a small polaron, which this model doesn't describe. The band is no ellipsoid, and by a rough estimate its warping could change the polaron's mass by over a fifth. So the polaron's mass counts as no value. Another valley at a point near k = (0.5, 0.5, 0.46), 0.07 eV further from the gap, is left out. By another interpolation of the bands, summed over the whole zone with any other valleys, the conductivity mass is about 2.6 instead.", "Each band within 0.12 eV of an edge is calculated out to 0.4 Å⁻¹ from it, and interpolated smoothly between the calculated directions. The conductivity mass is from the carriers' mean squared speed in those bands, by Boltzmann's weights. Their kT is set to two fifths of the phonons' energy, so that a parabolic band's current would be carried at that energy.", "For the coupling and the range of masses, a band is taken as a parabola in each direction, which understates α and the polaron's mass where it flattens further out. Where it doesn't reach the phonons' energy, the parabola is fitted where it comes nearest to that, and is rough. In the coupling, a split-off band counts by its Boltzmann factor at 300 K, or is left out if it's over 0.04 eV away and flat in some direction. A polaron's mass is the conductivity mass times the factor that Feynman's whole solution gives for the ellipsoid that best fits its band."]}, "run_times": {"this_property": ["r²SCAN DFPT Γ-point phonons, permittivity and Born charges with their ground state (16 atoms, 48 k-points, 256-point k-mesh for the field's response in a reduced basis): 6.8 min on 16 vCPUs (AMD EPYC).", "r²SCAN single point with band energies, 6 runs (16 atoms, 48 k-points): from 6 s (bands at 13 k-points) to 36 s (bands at 169 k-points) on 4 vCPUs, summing to 83 s.", "Together these used 1.9 vCPU-hours."]}}